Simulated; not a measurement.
{"formula": "MgAg5Au6", "space_group": "Cmmm", "property": "Bader charges", "method": {"name": "r²SCAN, with Bader's analysis of the density", "program": "our DFT code", "known_error": "In our tests on over 100 crystals, our DFT code's and VASP's mean charges of an element differed by 0.01 e in the median, and by about 0.3 e at most, in perchlorates, where our DFT code's match a calculation with all the electrons."}, "notes": ["Sites are numbered by element in the order of the structure's list, and are given only where an element's atoms differ by 0.05 e or more.", "A Bader charge is not an oxidation state: in a salt it's usually smaller, and in an alloy it also counts how the atoms share the space.", "Our own script averages the atoms' charges, and gives any maximum of the density on a bond between two like atoms of a non-metal or metalloid to those atoms.", "Electrons between the atoms, as in an electride, count as an atom's unless the density has a maximum there.", "The values leave out spin–orbit coupling."], "values": {"mean_charges_e": {"Mg": 1.64, "Ag": 0.15, "Au": -0.4}, "charges_of_unlike_sites_e": {"Ag1": 0.2, "Ag2": 0.07, "Ag3": 0.2, "Au1": -0.48, "Au2": -0.35}, "mean_basin_volumes_Å3": {"Mg": 5.7, "Ag": 16.2, "Au": 20.2}}, "structure": {"cell": {"a": 4.102, "b": 12.383, "c": 8.189}, "sites": [["Mg", "2a", 0, 0, 0], ["Ag", "2d", 0, 0, 0.5], ["Ag", "4i", 0, 0.3322, 0], ["Ag", "4j", 0, 0.3341, 0.5], ["Au", "4l", 0, 0.5, 0.2426], ["Au", "8n", 0, 0.1653, 0.249]], "relaxed_in": "r²SCAN", "starting_structure": "a calculated one from the Alexandria database"}, "ground_state": {"method": "r²SCAN", "program": "our DFT code", "energy_above_hull_meV_per_atom": 10, "magnetic_order": "none"}, "run_times": {"this_property": ["Our DFT code, r²SCAN single point with Bader charges (12 atoms, 432 k-points): 18 s on 16 vCPUs (AMD EPYC)."]}}